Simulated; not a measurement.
{"formula": "Ba4NdMn3O12", "space_group": "R-3m", "property": "relaxed structure and formation energy", "method": {"name": "r²SCAN+U (U = 1.7 eV on Mn)", "program": "our DFT code", "known_error": "On oxides and halides with a U in our tests, it missed measured formation enthalpies by 0.03 eV per atom and volumes by 1% on average. Its competing phases and elements may have used any of our builds. Put on one zero, their energies agreed within 0.13 meV per atom in nine of ten, but about one magnetic run in fifty ended in another state."}, "notes": ["A learned potential took the relaxation's first steps, and DFT finished it. No distortion of lower symmetry was looked for, except any that an order of spins or orbitals brings, so the crystal may be unstable against one.", "The hull is built from a list of measured and predicted phases of these elements, in the same method. Most of those were relaxed by a learned potential and then loosely by DFT, which in a few left the potential's cell as it was.", "The energies of the metals with a U, and of O₂, F₂ and Cl₂, each have a shift that is fitted to measured formation enthalpies.", "The states at the Fermi level are averaged over about 0.1 eV.", "A label such as Ba1 counts that element's sites, in the structure's order.", "The formation energy is relative to bcc Ba, double hcp Nd, Mn's fitted energy and O₂'s fitted energy.", "Our list of phases has no other structure of this formula, so none was compared.", "Nd is calculated as trivalent, with its 4f electrons held in the core, so their moment and levels are left out. Its PAW file is pslibrary's, regenerated with an added f projector that was set by agreement with VASP.", "Holding 4f in the core leaves false steps in formation energy from one lanthanide to the next. In our tests against measurement, and relative to La₂O₃, the sesquioxides in plain r²SCAN are bound too weakly by 0.4 eV for each Pr, 0.25 for Nd and 0.1 for Sm, and too strongly by up to 0.1 for Tb to Er and 0.2 for Tm. Gd's and Lu's, with 4f in the valence, are 0.15 and 0.2 too weak on that scale. The steps are smaller in alloys. The energy above the hull mostly cancels these steps. A frozen 4f shell overstates the lanthanides' contraction.", "r²SCAN+U can choose the wrong magnetic order, or give one to a crystal that really has none."], "caution": "Some of these results are doubtful; see the notes after them.", "values": {"formation_energy_eV_per_atom": -2.654, "energy_above_hull_meV_per_atom": 39, "band_gap_eV": 0.0, "states_at_fermi_level_per_eV_per_atom": 0.59, "unenhanced_sommerfeld_coefficient_mJ_per_K2_per_mol_of_atoms": 1.4, "density_g_per_cm3": 6.06, "volume_Å3_per_atom": 14.4, "magnetic_order_without_4f_moments": "ferromagnetic", "kind_of_order_is_decided_in_this_method": false, "net_moment_without_4f_moments_μB_per_formula_unit": 8.31, "dimensions_of_bonding": 3, "is_polar": false, "nearest_neighbours_Å": {"Mn–O": 1.81, "Nd–O": 2.3, "Ba–O": 2.78}, "neighbours": {"Ba1": "12 O (6 at 2.93, 3 at 2.94 and 3 at 3.02 Å) [BaO₁₂ anticuboctahedron]", "Ba2": "12 O (3 at 2.78, 6 at 2.93 and 3 at 3.45 Å) and 3 Mn at 3.43 Å [BaO₁₂ cuboctahedron]", "Nd": "6 O at 2.30 Å [NdO₆ octahedron, angles 86 to 94°]", "Mn1 and Mn2": "6 O at 1.81 to 2.01 Å [MnO₆ octahedron, uneven bonds, angles 79 to 97°]", "O1": "2 Mn at 1.90 and 2.01 Å (82° apart) and 4 Ba (1 at 2.78, 2 at 2.93 and 1 at 2.94 Å)", "O2": "1 Mn at 1.81 Å, 1 Nd at 2.30 Å and 4 Ba (2 at 2.93, 1 at 3.02 and 1 at 3.45 Å)"}, "shortest_distances_of_other_pairs_Å": {"Mn–Mn": 2.56, "Ba–Nd": 3.75, "Ba–Ba": 3.97}, "lowest_mixture_of_other_formulas": [{"formula": "Ba4Mn3O10", "space_group": "Cmce", "share_of_atoms": 0.85, "formation_energy_eV_per_atom": -2.608, "structure_is_from": "the Materials Project"}, {"formula": "Nd2O2(O2)", "space_group": "C2/m", "share_of_atoms": 0.15, "formation_energy_eV_per_atom": -3.175, "structure_is_from": "the Materials Project"}], "energy_above_that_mixture_meV_per_atom": 39}, "structure": {"cell": {"a": 5.832, "c": 29.339}, "sites": [["Ba", "6c", 0, 0, 0.1309], ["Ba", "6c", 0, 0, 0.2769], ["Nd", "3a", 0, 0, 0], ["Mn", "3b", 0, 0, 0.5], ["Mn", "6c", 0, 0, 0.4127], ["O", "18h", 0.1458, 0.8542, 0.4592], ["O", "18h", 0.1545, 0.8455, 0.6184]], "relaxed_in": "r²SCAN+U (U = 1.7 eV on Mn)", "before_relaxation": {"source": "a calculated one from the Materials Project", "space_group": "R-3m", "cell": {"a": 5.914, "c": 29.761}, "sites": [["Ba", "6c", 0, 0, 0.1307], ["Ba", "6c", 0, 0, 0.2795], ["Nd", "3a", 0, 0, 0], ["Mn", "3b", 0, 0, 0.5], ["Mn", "6c", 0, 0, 0.4136], ["O", "18h", 0.1465, 0.8535, 0.459], ["O", "18h", 0.1545, 0.8455, 0.6197]]}}, "notes_on_the_results": {"notes": ["Through its 12 O, Ba1 shares faces with 7 Ba, 1 Nd and 6 Mn, and corners with 9 Ba and 3 Mn. Through its 12 O, Ba2 shares faces with 7 Ba, 3 Nd and 4 Mn, and corners with 9 Ba and 3 Mn. Through its 6 O, Nd shares faces with 8 Ba, and corners with 6 Mn. Through its 6 O, Mn1 shares faces with 6 Ba and 2 Mn, and corners with 6 Ba. Through its 6 O, Mn2 shares faces with 7 Ba and 1 Mn, and corners with 3 Ba and 3 Nd.", "The relaxed crystal is itself among the listed phases, one from the Materials Project, and the Materials Project or the COD lists a sample in its space group.", "The magnetic order is undecided, since the lowest states are too close to rank with confidence.", "Occupations of the d shells' natural orbitals, out of 1 for each spin, with U = 1.7 eV on Mn: Mn1, majority 0.99 × 2, 0.98, 0.49 × 2 and minority 0.34 × 2, 0.15, 0.13 × 2; Mn2, majority 0.99 × 2, 0.93, 0.49 × 2 and minority 0.34 × 2, 0.16, 0.15 × 2.", "The electrons with a U may settle in several states, and this is the lowest that a search found in this cell.", "Its Fermi level lies about 0.1 eV below a gap of about 2.7 eV, with 1 hole between them for every 20 atoms. A functional without exact exchange, or a high symmetry, can spread out a carrier that the real crystal traps.", "The crystal comes out as a metal with its U, which suits insulators: a U favours moments, and an order of charges or orbitals that would open a gap can be missed."]}, "run_times": {"relaxation_and_ground_state": ["The learned potential PET-OMat, first guess at the structure, which DFT may not use (20 atoms): 10 s on 4 vCPUs (AMD EPYC).", "Our DFT code, r²SCAN+U single point, 14 runs (20 atoms): from 8 s (25 k-points, spin-polarised, light settings) to 58 s (32 k-points, spin-polarised) on 4 vCPUs (AMD EPYC), summing to 6.4 min.", "Our DFT code, r²SCAN+U single point, 24 runs (spin-polarised): from 8 s (20 atoms, 108 k-points, light settings) to 2.4 min (40 atoms, 196 k-points) on 16 vCPUs (AMD EPYC), summing to 13 min.", "Our DFT code, r²SCAN+U search for the lowest filling of the orbitals, 3 runs (spin-polarised, light settings): from 12 s (20 atoms, 16 k-points) to 4.5 min (40 atoms, 9 k-points) on 4 vCPUs (AMD EPYC), summing to 4.8 min.", "Our DFT code, r²SCAN+U relaxation, 4 runs (spin-polarised): from 25 s (20 atoms, 196 k-points, 6 steps) to 1.9 min (40 atoms, 80 k-points, 6 steps) on 16 vCPUs (AMD EPYC), summing to 4.1 min.", "Our DFT code, r²SCAN+U single point, 7 runs (40 atoms, spin-polarised): from 15 s (16 k-points) to 88 s (144 k-points) on 16 vCPUs (AMD EPYC), summing to 4.0 min.", "Our DFT code, r²SCAN+U relaxation (40 atoms, 80 k-points, spin-polarised, 6 steps): 95 s on 16 vCPUs (AMD EPYC).", "Our DFT code, r²SCAN+U single point with band energies, 2 runs (20 atoms, 392 k-points, spin-polarised): 35 s (bands at 3 k-points) and 57 s (bands at 98 k-points) on 16 vCPUs (AMD EPYC).", "Together these used 7.2 vCPU-hours."]}}